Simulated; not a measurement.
{"reaction": "[MoOF₅]⁻ + H⁺ + e⁻ ⇌ [MoF₅(OH)]⁻", "what": "Reduction of Mo(VI) with 5 × fluoride, at a net charge of −1, to Mo(V), with a proton for each electron", "ligand": {"name": "fluoride", "as_a_neutral_molecule": "HF", "SMILES_without_its_movable_protons,_and_with_its_donors_numbered": "[F-:1]"}, "about": "An equilibrium in water at 25 °C and infinite dilution, of the sort that decides what wet etches, cleans and polishes dissolve and keep in solution. A complex here has one central atom, and is given in its lowest form found, with whatever number of bound waters that has. Ions and ligands are crossed to fill series, so many of these species would really precipitate, polymerise or react further, or form too slowly to be seen, and none of that is considered.", "series": ["Reduction of M(VI) with 5 × fluoride, at a net charge of −1, to M(V), with a proton for each electron", "Reduction of Mo(VI) with 5 × L, at a net charge of −1, to Mo(V), with a proton for each electron", "Reduction of Mo(VI) with n × fluoride, at a net charge of −1, to Mo(V), with a proton for each electron", "Reduction of Mo(VI) with 5 × fluoride, at a net charge of q, to Mo(V), with a proton for each electron"], "method": {"solvent": "There are two models of the water, both inside a continuum. The fuller one gives each solute 12 explicit outer waters, beyond any that are bound to its centre. The other has no outer waters. The continuum has no hydrogen bonds, and hydrates small or highly charged ions too weakly, so without outer waters a reaction that neutralises charge is often too favourable by many powers of ten.", "structures": "The learned potential OrbMol-v2, with a cheap continuum and corrections from DFT, searched the number of bound waters, the donors, the protons' places, the shape and the conformation. The lowest forms were then relaxed in B3LYP-D4 by PySCF, in C-PCM water with SMD's radii, with def2-SVP on H to F, def2-TZVP on heavier atoms (less the main groups' f functions), and diffuse functions on N, chalcogens and halogens. They were ranked by their free energy in ωB97M-V, the main method, less 8 kJ/mol for each bound water, which is our estimate of its gain from outer waters. The lowest was given outer waters, as were any close second and any likely form with one or two more bound waters, which may last only among outer ones. The lowest of those was then taken, by that method and the potential's vibrations, or by DFT's own where those were in doubt. It's used in every method. The model with no outer waters uses the form from which that cluster was begun, which needn't be its own lowest. Except under its clusters, a species is described below as it is with no outer waters.", "outer_waters": "The learned potential searched about 250 arrangements of the outer waters on that form, and B3LYP-D4 relaxed the whole of the likeliest cluster in which the solute keeps its protons and ligands. Its vibrations are from one-sided differences of DFT's forces, less the potential's estimate of their anharmonic error. A solute X has the chemical potential of X(H₂O)₁₂, less that of (H₂O)₁₂ at a twelfth of the liquid's concentration. One minimum so stands for the liquid's many arrangements. Bound waters may come off as it relaxes, which leaves more than 12 outer ones, and those further ones are subtracted at water's own chemical potential. The solute's conformation isn't searched again among the waters, so it may keep an inner hydrogen bond that they would really open. A free ligand, or an ion with only water's ligands, usually has the mean of two or three independent searches. Any CCSD(T) value with outer waters is ωB97M-V's, plus what CCSD(T) changes in the reaction without them, in which each proton is for this counted as H₃O⁺ less H₂O. There is none if a species has another form among the waters.", "free_energies": "All methods share the terms for nuclear motion: a rigid rotor with B3LYP-D4's unscaled harmonic vibrations, from differences of its forces, with Grimme's free-rotor entropy for modes under about 100 cm⁻¹. Small imaginary wavenumbers, which waters' nearly free turns often give, count as real. The terms include the spin's multiplicity and the symmetry number, which for a complex and its clusters is that of its donors on the nearest ideal polyhedron, halved if it's chiral and its ligand isn't. A linear complex has the whole molecule's, if that is larger. Other forms, conformers and orbital degeneracy aren't counted. Solutes are at 1 mol/L, and water is the pure liquid.", "stand_ins": "So it searched again, with a closed-shell element standing in for the centre, for the forms and outer waters of [MoOF₅]⁻, and for the forms and outer waters of [MoF₅(OH)]⁻. DFT relaxed both results with the real element, and the second was taken if it was clearly lower or a new form.", "energies": "Final energies are single points by PySCF, in the def2-TZVPD basis with density fitting, in SMD's continuum of water at 25 °C, with SMD18's radii for Br and I and at least 2 Å for each metal. Elements past Kr have def2's scalar-relativistic core potentials, and there is no other relativity, no spin–orbit coupling and no counterpoise correction. The second continuum is C-PCM, with 1.2 times the van der Waals radii (1.32 Å for H, and at least 2.4 Å for metals) and no surface tensions. The values in a vacuum are on the same structures. There most ions with two or more negative charges don't bind their last electrons, which only the basis holds in. Open shells are unrestricted. Several fillings of the centre's open shell were tried where its levels lie close.", "water": "With outer waters, a water molecule's chemical potential is the step from (H₂O)₁₂ to (H₂O)₁₃, by the means of about 16 searches of each. Without them, it's that of one molecule in the continuum, at 55.34 mol/L.", "electrons": "The electron is at the standard hydrogen electrode, with H₂ gas at 1 bar calculated in the same method.", "properties": "Charges, spins and Wiberg's bond orders are of ωB97M-V's orbitals in SMD, in intrinsic atomic orbitals that are built on the free atoms' Hartree–Fock orbitals. The frontier levels are that calculation's too, where the lowest empty one is often a diffuse state, and the dipole is about the centre of mass.", "tests": "Of 464 species that were searched again with twice the starts, 13 came out over 14 kJ/mol lower with outer waters, which is 2.5 powers of ten in a constant, and 13 as much higher. The largest fall was 25 kJ/mol. Of 925 searches of outer waters on ions that had several, 1 ended over 25 kJ/mol above their middle one, or the lower of two. Such a stray is left out, but wouldn't be noticed in a complex with a ligand, which nearly always has only one. In 189 reactions with no outer waters, ωB97M-V/def2-QZVPPD was 2.9 kJ/mol from the main method on average (4.2% of their free energies' mean size). In 189 reactions with no outer waters, ωB97M-V by Psi4 was 0.9 kJ/mol from the main method on average (1.3% of their free energies' mean size).", "runs": "The runs below include those on rival forms, whose warnings needn't apply to the forms that are used."}, "no_value_with_outer_waters": "No cluster of [MoF₅(OH)]⁻ lasted in DFT: in 5 attempts, a hydroxide or hydronium ion split off.", "results": [{"model": "with no outer waters", "equation": "[MoOF₅]⁻ + H⁺ + e⁻ ⇌ [MoF₅(OH)]⁻", "known_error": "Against 76 potentials that were measured, or follow from measured constants, ωB97M-V's values with no outer waters were 0.47 V off on average (83% of their mean size), with a mean error of +0.43. The other methods' average misses were: PBE0-D3(BJ) 0.36, r²SCAN-D4 0.27, LC-ωPBE-D3(BJ) 0.44, CCSD(T) 0.29 (on 12). Between like-charged cases that differ only in the ion or the ligand, the 104 changes were off by 29% of their measured mean size, and 99% of the 83 of 0.2 V or more had the right sign. Within one oxidation state, the 46 changes were off by 18% of their measured mean size, and 100% of the 35 of 0.2 V or more had the right sign. The check of ωB97M-V, whose marks were 0.3 V, 50% and 85%, was missed. For the 6 with this case's charges, the mean error was +0.29, with a standard deviation of 0.45. Too few have this ion or this ligand to give an error for those.", "standard potential against the hydrogen electrode, in V": {"ωB97M-V": 0.28, "PBE0-D3(BJ)": 0.15, "r²SCAN-D4": -0.25, "LC-ωPBE-D3(BJ)": 0.35}, "agreement": "The 4 methods differ in sign, and span 0.60, or 214% of ωB97M-V's value. They share the structures and the model of the water, whose errors aren't in that spread.", "in_another_continuum": {"ωB97M-V in C-PCM": 0.26}}], "change_per_unit_of_pH_V": -0.059, "free_energy's_parts_kJ_per_mol, with H₂ as the reductant": {"ωB97M-V energy in a vacuum": -1.7, "ωB97M-V SMD solvation": -45.5, "B3LYP-D4 nuclear motion, with spin and symmetry": 20.3, "total with no outer waters": -27.0}, "species": [{"species": "[MoOF₅]⁻", "spin": "singlet", "coordination_number": 6, "shape": "octahedral", "opposite_each_other": ["F and F", "F and F", "F and O"], "bonds_to_the_centre": [{"donor": "F", "B3LYP-D4_lengths_Å": [1.888, 1.888, 1.889, 1.889, 1.995], "ωB97M-V_bond_orders": [0.67, 0.67, 0.67, 0.67, 0.44]}, {"donor": "O", "B3LYP-D4_lengths_Å": [1.682], "ωB97M-V_bond_orders": [1.9]}], "ωB97M-V_charges_e": {"Mo": 2.18, "F, on average": -0.54, "O": -0.47}, "ωB97M-V_levels_eV": {"highest filled": -12.56, "lowest empty": -1.786}, "ωB97M-V_dipole_D": 2.85, "ωB97M-V_SMD_solvation_energy_kJ_per_mol": -203.5, "B3LYP-D4_zero_point_energy_kJ_per_mol": 34.9, "symmetry_number": 4, "searched": {"relaxations by the learned potential": 528, "constitutions ranked by DFT": 13, "forms that DFT began to relax": 13}, "B3LYP-D4_harmonic_wavenumbers_cm⁻¹": "115 117 183 222 222 267 275 307 308 458 543 592 593 631 998", "B3LYP-D4_atoms_Å": "Mo 0.000 0.000 0.000; F -1.496 -0.683 -0.929; F 0.155 1.235 -1.559; F 1.118 -1.122 -1.026; F 1.528 0.911 0.633; F -1.092 1.360 0.723; O -0.129 -1.040 1.316", "forms_compared_with_outer_waters": {"about": "Each is from its own search, and as DFT left it. Their free energies are by ωB97M-V and the learned potential's vibrations, and are unsure by about 10 kJ/mol. ", "forms": [{"form": "[MoOF₅]⁻", "spin": "singlet", "shape": "octahedral", "donors": {"F": 5, "O": 1}, "free_energy_kJ_per_mol": 0}, {"form": "[MoOF₅(H₂O)]⁻", "spin": "singlet", "shape": "pentagonal bipyramidal", "donors": {"F": 5, "O": 1, "H₂O": 1}, "free_energy_kJ_per_mol": 25}]}, "its_clusters_with_outer_waters": [{"hydrogen_bonds_given_to_the_outer_waters": 0, "hydrogen_bonds_taken_from_them": 3, "ωB97M-V_charge_on_them_e": -0.13, "B3LYP-D4_bonds_to_the_centre_Å": {"F": [1.874, 1.876, 1.881, 1.892, 2.061], "O": [1.672]}, "ωB97M-V_chemical_potential_less_that_with_no_outer_waters_kJ_per_mol": 17.2}], "the_first_cluster's_B3LYP-D4_atoms_Å": "Mo 0.000 0.000 0.000; F -0.605 -1.488 -0.969; F 0.489 0.703 -1.874; F 1.749 -0.669 -0.066; F 0.691 1.676 0.542; F -1.640 0.851 -0.352; O -0.371 -0.564 1.529; O 0.968 -1.122 -3.846; H 1.519 -0.581 -4.459; H 0.706 -0.492 -3.143; O -0.906 -3.084 -4.163; H -0.222 -2.372 -4.129; H -0.699 -3.595 -4.960; O 4.821 0.396 0.722; H 4.478 1.288 0.482; H 4.728 -0.120 -0.110; O 2.625 0.674 -5.165; H 2.874 1.032 -4.280; H 3.444 0.298 -5.522; O 3.753 2.812 -0.193; H 4.428 3.480 -0.385; H 3.509 2.433 -1.072; O 4.519 -0.793 -1.785; H 5.343 -0.925 -2.277; H 3.927 -1.558 -2.036; O 3.340 -0.555 2.788; H 3.963 -0.722 3.511; H 3.901 -0.239 2.031; O 2.841 -2.729 -2.567; H 2.145 -2.197 -3.020; H 2.374 -3.199 -1.835; O 1.468 -4.051 -0.557; H 1.890 -4.894 -0.337; H 0.623 -4.297 -1.011; O -0.870 -4.597 -1.876; H -0.956 -5.524 -2.142; H -0.873 -4.084 -2.724; O 3.055 1.438 -2.507; H 2.136 1.206 -2.258; H 3.587 0.640 -2.263; O 1.708 1.633 3.311; H 2.286 0.850 3.150; H 1.321 1.819 2.441"}, {"species": "[MoF₅(OH)]⁻", "spin": "doublet", "spins_tried": ["doublet"], "ωB97M-V_⟨S²⟩": 0.754, "coordination_number": 6, "shape": "octahedral", "opposite_each_other": ["F and F", "F and F", "F and OH"], "bonds_to_the_centre": [{"donor": "F", "B3LYP-D4_lengths_Å": [1.904, 1.928, 1.936, 1.936, 1.943], "ωB97M-V_bond_orders": [0.64, 0.61, 0.59, 0.59, 0.58]}, {"donor": "OH", "B3LYP-D4_lengths_Å": [1.805], "ωB97M-V_bond_orders": [1.16]}], "ωB97M-V_charges_e": {"Mo": 2.09, "F, on average": -0.58, "OH": -0.18}, "ωB97M-V_spin_on_the_centre": 0.88, "most_positive_proton": {"on": "O", "ωB97M-V_charge_e": 0.459, "B3LYP-D4_bond_length_Å": 0.972}, "ωB97M-V_levels_eV": {"highest filled": -9.116, "lowest empty": -0.965}, "ωB97M-V_dipole_D": 6.39, "ωB97M-V_SMD_solvation_energy_kJ_per_mol": -249.0, "B3LYP-D4_zero_point_energy_kJ_per_mol": 57.9, "symmetry_number": 4, "searched": {"relaxations by the learned potential": 352, "constitutions ranked by DFT": 10, "forms that DFT began to relax": 18}, "B3LYP-D4_harmonic_wavenumbers_cm⁻¹": "52 91 144 198 209 221 229 264 269 360 370 513 517 546 552 600 772 3775", "B3LYP-D4_atoms_Å": "Mo 0.000 0.000 0.000; F 0.004 0.717 1.790; F 1.926 -0.173 0.104; F -0.050 -1.739 0.774; F -1.933 -0.076 0.072; F -0.010 -0.958 -1.691; O 0.049 1.580 -0.872; H 0.085 2.195 -1.624"}], "run_times": ["a search by a learned potential (OrbMol-v2, with a cheap continuum), with single points by B3LYP-D4 in C-PCM water in PySCF, 2 runs (3 to 10 atoms): 18 to 94 s each on 8 vCPUs (AMD EPYC).", "relaxation of the likeliest forms by B3LYP-D4 in C-PCM water, in PySCF, 4 runs (10 to 11 atoms): 91 to 556 s each on 8 vCPUs (AMD EPYC, Intel Xeon).", "a search by a learned potential (OrbMol-v2, with a cheap continuum), with single points and forces by B3LYP-D4 in C-PCM water in PySCF, 2 runs (10 to 11 atoms): 87 to 250 s each on 8 vCPUs (AMD EPYC).", "a search by a learned potential (OrbMol-v2, with a cheap continuum and a closed-shell stand-in for the centre), with single points and forces by B3LYP-D4 in C-PCM water in PySCF, 2 runs (11 to 13 atoms): 164 to 171 s each on 8 vCPUs (AMD EPYC, Intel Xeon).", "relaxation of the likeliest forms by B3LYP-D4 in C-PCM water, in PySCF (3 atoms): 17 s on 4 vCPUs (AMD EPYC).", "vibrations by B3LYP-D4 in C-PCM water, in PySCF, 4 runs (2 to 8 atoms): 5 to 183 s each on 4 vCPUs (AMD EPYC).", "def2-TZVPD single points in PySCF, in four functionals in SMD water, and in ωB97M-V also in C-PCM and a vacuum, 6 runs (2 to 8 atoms): 5 to 203 s each on 4 vCPUs (AMD EPYC, Intel Xeon).", "a search for forms with more bound waters by a learned potential (OrbMol-v2, with a cheap continuum), with single points by B3LYP-D4 in C-PCM water in PySCF (10 atoms): 28 s on 8 vCPUs (Intel Xeon).", "a search of outer waters by a learned potential (OrbMol-v2, with a cheap continuum), 3 runs (43 to 46 atoms): 772 to 821 s each on 32 vCPUs (AMD EPYC).", "relaxation with outer waters by B3LYP-D4 in C-PCM water, in PySCF, 6 runs (43 to 46 atoms): 524 to 2,031 s each on 16 vCPUs (AMD EPYC, Intel Xeon).", "a search of outer waters by a learned potential (OrbMol-v2, with a cheap continuum), with a closed-shell stand-in for the centre, 3 runs (43 to 46 atoms): 709 to 1,173 s each on 32 vCPUs (AMD EPYC, Intel Xeon).", "def2-TZVPD single points in PySCF, in three functionals in SMD water, 2 runs (43 to 46 atoms): 1,013 to 1,176 s each on 16 vCPUs (AMD EPYC, Intel Xeon).", "vibrations with outer waters by B3LYP-D4 in C-PCM water, in PySCF (43 atoms): 2,334 s on 32 vCPUs (AMD EPYC).", "relaxation by B3LYP-D4 in C-PCM water, in PySCF (2 atoms): 17 s on 4 vCPUs (AMD EPYC)."]}